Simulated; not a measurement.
{"formula": "YPd12Sn3", "space_group": "P4/mmm", "property": "Bader charges", "method": {"name": "r²SCAN, with Bader's analysis of the density", "program": "our DFT code", "known_error": "In our tests on over 100 crystals, our DFT code's and VASP's mean charges of an element differed by 0.01 e in the median, and by about 0.3 e at most, in perchlorates, where our DFT code's match a calculation with all the electrons."}, "notes": ["Sites are numbered by element in the order of the structure's list, and are given only where an element's atoms differ by 0.05 e or more.", "A Bader charge is not an oxidation state: in a salt it's usually smaller, and in an alloy it also counts how the atoms share the space.", "Our own script averages the atoms' charges, and gives any maximum of the density on a bond between two like atoms of a non-metal or metalloid to those atoms.", "Electrons between the atoms, as in an electride, count as an atom's unless the density has a maximum there.", "The values leave out spin–orbit coupling."], "values": {"mean_charges_e": {"Y": 1.73, "Pd": -0.36, "Sn": 0.87}, "charges_of_unlike_sites_e": {"Pd1": -0.59, "Pd2": -0.28, "Pd3": -0.28, "Pd4": -0.44, "Pd5": -0.3}, "mean_basin_volumes_Å3": {"Y": 13.1, "Pd": 16.8, "Sn": 15.6}}, "structure": {"cell": {"a": 4.036, "c": 16.019}, "sites": [["Y", "1a", 0, 0, 0], ["Pd", "1c", 0.5, 0.5, 0], ["Pd", "1d", 0.5, 0.5, 0.5], ["Pd", "2h", 0.5, 0.5, 0.2537], ["Pd", "4i", 0, 0.5, 0.131], ["Pd", "4i", 0, 0.5, 0.3764], ["Sn", "1b", 0, 0, 0.5], ["Sn", "2g", 0, 0, 0.2531]], "relaxed_in": "r²SCAN", "starting_structure": "a calculated one from the Alexandria database"}, "ground_state": {"method": "r²SCAN", "program": "our DFT code", "energy_above_hull_meV_per_atom": 2, "magnetic_order": "none"}, "run_times": {"this_property": ["Our DFT code, r²SCAN single point with Bader charges (16 atoms, 864 k-points): 23 s on 16 vCPUs (AMD EPYC)."]}}